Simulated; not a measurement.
{"formula": "La6YAl", "space_group": "P4/mmm", "property": "electric field gradients and quadrupole couplings", "method": {"name": "r²SCAN", "program": "dft", "known_error": "In our tests on 74 crystals, 83 quadrupole couplings of various elements lay typically 10% from the measured ones, and within 25% four times in five, though small ones can be far off."}, "notes": ["The gradients are for atoms at rest. Vzz is the tensor's principal value of largest size. A coupling is the size of eQVzz/h, for the isotope's tabulated quadrupole moment Q (Stone, IAEA, INDC(NDS)-0833, 2021). A site's number counts its element's sites in the structure's order.", "At La1, La2, La3 and Y, a coarser mesh of k-points may change the gradient by up to a quarter, or by 0.04 × 10²¹ V/m² where it is small."], "values": {"sites": {"La1": {"Vzz_1e21_V_per_m2": 1.27, "asymmetry": 0.0, "isotope": "139La", "quadrupole_coupling_size_MHz": 6.3, "highest_NQR_line_MHz": 1.35}, "La2": {"Vzz_1e21_V_per_m2": 15.7, "asymmetry": 0.0, "isotope": "139La", "quadrupole_coupling_size_MHz": 78.3, "highest_NQR_line_MHz": 16.8}, "La3": {"Vzz_1e21_V_per_m2": 10.9, "asymmetry": 0.35, "isotope": "139La", "quadrupole_coupling_size_MHz": 54.5, "highest_NQR_line_MHz": 11.5}, "Y": {"Vzz_1e21_V_per_m2": -3.05, "asymmetry": 0.0}, "Al": {"Vzz_1e21_V_per_m2": 0.47, "asymmetry": 0.0, "Vzz_axis": "along c", "isotope": "27Al", "quadrupole_coupling_size_MHz": 1.65, "highest_NQR_line_MHz": 0.495}}}, "structure": {"cell": {"a": 5.065, "c": 10.508}, "sites": [["La", "1a", 0, 0, 0], ["La", "1b", 0, 0, 0.5], ["La", "4i", 0, 0.5, 0.2635], ["Y", "1c", 0.5, 0.5, 0], ["Al", "1d", 0.5, 0.5, 0.5]], "relaxed_in": "r²SCAN", "starting_structure": "a calculated one from the Alexandria database"}, "ground_state": {"method": "r²SCAN", "program": "dft", "energy_above_hull_meV_per_atom": 59, "magnetic_order": "none"}, "notes_on_the_results": {"notes": ["By Löwdin's projections, Al's p orbital along the axis of Vzz holds 0.71 electrons, and the two across it 0.75 each on average. These counts move charge from anions to cations, so they compare only between sites with like neighbours, and to about 0.03 electron. In our tests an imbalance of under 0.2 electron followed the gradient poorly."]}, "run_times": {"this_property": ["r²SCAN single point with electric field gradients (8 atoms, 1,440 k-points): 13 s on 16 vCPUs (AMD EPYC).", "r²SCAN single point with electric field gradients (8 atoms, 648 k-points): 28 s on 4 vCPUs (AMD EPYC).", "r²SCAN single point (8 atoms, 384 k-points): 28 s on 4 vCPUs (AMD EPYC).", "Together these used 7.2 vCPU-minutes."]}}